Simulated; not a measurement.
{"formula": "Pd5Au2Te", "space_group": "I4/mmm", "property": "electric field gradients and quadrupole couplings", "method": {"name": "r²SCAN", "program": "our DFT code", "known_error": "These runs use's own PAW data, which differ from the ground state's."}, "notes": ["The gradients are for atoms at rest. Vzz is the tensor's principal value of largest size. A coupling is the size of eQVzz/h, for the isotope's tabulated quadrupole moment Q (Stone, IAEA, INDC(NDS)-0833, 2021). A site's number counts its element's sites in the structure's order.", "Spin–orbit coupling is left out, which can move the gradients at and beside Au and Te. In our tests it moved some heavy elements' by next to nothing, and Bi's in Bi₂Se₃ by over half."], "caution": "Some of these results are doubtful; see the notes after them.", "structure": {"cell": {"a": 4.132, "c": 15.338}, "sites": [["Pd", "2a", 0, 0, 0], ["Pd", "8g", 0, 0.5, 0.1236], ["Au", "4e", 0, 0, 0.2495], ["Te", "2b", 0, 0, 0.5]], "relaxed_in": "r²SCAN", "starting_structure": "a calculated one from the Alexandria database"}, "values": {"sites": {"Pd1": {"Vzz_1e21_V_per_m2": -8.2, "asymmetry": 0.0, "isotope": "105Pd", "quadrupole_coupling_size_MHz": 131, "highest_NQR_line_MHz": 39.2}, "Pd2": {"Vzz_1e21_V_per_m2": -6.02, "asymmetry": 0.35, "isotope": "105Pd", "quadrupole_coupling_size_MHz": 96.0, "highest_NQR_line_MHz": 28.2}, "Au": {"Vzz_1e21_V_per_m2": 3.26, "asymmetry": 0.0, "Vzz_axis": "along c", "isotope": "197Au", "quadrupole_coupling_size_MHz": 43.2, "highest_NQR_line_MHz": 21.6}, "Te": {"Vzz_1e21_V_per_m2": -3.61, "asymmetry": 0.0}}}, "ground_state": {"method": "r²SCAN", "program": "our DFT code", "energy_above_hull_meV_per_atom": 29, "magnetic_order": "none"}, "notes_on_the_results": {"notes": ["By Löwdin's projections in our DFT code, Au's d orbitals hold 9.74 electrons, and dxy + dx²−y² − (dxz + dyz)/2 − dz² is +0.01, with z along the axis of Vzz. These counts move charge from anions to cations, so they compare only between sites with like neighbours, and to about 0.03 electron. A positive imbalance makes Vzz more positive, but uneven p orbitals, which aren't counted, often outweigh it.", "The gradient at Pd1 and Pd2 is what is left of large parts that cancel. In our repeats of gradients over 0.3 × 10²¹ V/m² that passed our other checks, our DFT code's and VASP's sizes differed by over a quarter at 3 of 36 sites of Pd.", "The gradient at Au is less sure than the known error says. Those of linear gold(I) were 11 to 38% too small, and those of square-planar gold(III) up to 1.9 mm/s off, most of all where the measured one is near zero.", "At Pd1, Pd2 and Te, a coarser mesh of k-points may change the gradient by up to a quarter, or by 0.04 × 10²¹ V/m² where it is small."]}, "run_times": {"this_property": ["Our DFT code, r²SCAN single point with electric field gradients (8 atoms, 3,087 k-points): 1.8 min on 4 vCPUs (Intel Xeon).", "Our DFT code, r²SCAN single point with electric field gradients on a coarser k-mesh as a check (8 atoms, 1,728 k-points): 58 s on 4 vCPUs (Intel Xeon).", "Our DFT code, r²SCAN single point (8 atoms, 800 k-points): 25 s on 4 vCPUs (AMD EPYC).", "Together these used 13 vCPU-minutes."]}}